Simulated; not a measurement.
{"formula": "TiFe2Co5", "space_group": "I4/mmm", "property": "relaxed structure and formation energy", "method": {"name": "r²SCAN", "program": "dft", "known_error": "On magnetic metals in our tests, it missed measured formation enthalpies by 0.08 eV per atom and volumes by 2% on average. Its competing phases and elements may have used any of our builds. Put on one zero, their energies agreed within 0.13 meV per atom in nine of ten, but about one magnetic run in fifty ended in another state."}, "notes": ["A learned potential took the relaxation's first steps, and DFT finished it. No distortion of lower symmetry was looked for, except any that an order of spins or orbitals brings, so the crystal may be unstable against one.", "The hull is built from a list of measured and predicted phases of these elements, in the same method. Most of those were relaxed by a learned potential and then loosely by DFT, which in a few left the potential's cell as it was.", "In our tests the cohesive energies of 22 transition metals missed by 0.4 eV per atom on average, and a compound carries its elements' errors in proportion.", "The states at the Fermi level are averaged over about 0.1 eV.", "A label such as Co1 counts that element's sites, in the structure's order.", "The formation energy is relative to ω-Ti (lower in r²SCAN than its usual form), ferromagnetic bcc Fe and ferromagnetic fcc Co (lower in r²SCAN than its usual form).", "Our list of phases has no other structure of this formula, so none was compared.", "r²SCAN puts the magnetic metals Cr, Fe and Co too low in energy beside many of their compounds, so one that has been made can seem unstable, most of all where that element is among its competing phases. In our tests, the formation energies of CoSb, Co₂P, Zr₂Co, HfCo₂, FeGe, FeSi and Cr₃Si lay about 0.1 to 0.2 eV per atom above measured ones, but those of Pt's alloys with Cr or Fe (CrPt₃, FePt, FePt₃ and Fe₃Pt) lay about as far below.", "r²SCAN can give a metal moments that are too large, or that the real one lacks, and can choose the wrong order."], "values": {"formation_energy_eV_per_atom": -0.166, "energy_above_hull_meV_per_atom": 46, "cohesive_energy_eV_per_atom": 4.87, "band_gap_eV": 0.0, "states_at_fermi_level_per_eV_per_atom": 0.81, "unenhanced_sommerfeld_coefficient_mJ_per_K2_per_mol_of_atoms": 1.9, "density_g_per_cm3": 8.03, "volume_Å3_per_atom": 11.74, "magnetic_order": "ferrimagnetic", "kind_of_order_is_decided_in_this_method": true, "net_moment_μB_per_formula_unit": 13.45, "dimensions_of_bonding": 3, "is_polar": false, "nearest_neighbours_Å": {"Fe–Co": 2.43, "Co–Co": 2.52, "Ti–Co": 2.52}, "neighbours": {"Ti": "12 Co (8 at 2.52 and 4 at 2.82 Å) and 2 Fe at 2.97 Å", "Fe": "9 Co (4 at 2.43, 4 at 2.46 and 1 at 2.91 Å), 4 Fe at 2.82 Å and 1 Ti at 2.97 Å", "Co1": "8 Co at 2.52 Å, 4 Ti at 2.82 Å and 2 Fe at 2.91 Å", "Co2": "4 Fe (2 at 2.43 and 2 at 2.46 Å), 2 Ti at 2.52 Å and 7 Co (2 at 2.52 and 5 at 2.82 Å)"}, "shortest_distances_of_other_pairs_Å": {"Ti–Ti": 3.99}, "lowest_mixture_of_other_formulas": [{"formula": "Fe3Co4", "space_group": "I4/mmm", "share_of_atoms": 0.583, "formation_energy_eV_per_atom": -0.189, "structure_is_from": "Alexandria"}, {"formula": "TiCo", "space_group": "Pm-3m", "share_of_atoms": 0.25, "formation_energy_eV_per_atom": -0.408, "structure_is_from": "the Materials Project"}, {"formula": "Co", "share_of_atoms": 0.167}], "energy_above_that_mixture_meV_per_atom": 46}, "structure": {"cell": {"a": 3.993, "c": 11.776}, "sites": [["Ti", "2a", 0, 0, 0], ["Fe", "4e", 0, 0, 0.2525], ["Co", "2b", 0, 0, 0.5], ["Co", "8g", 0, 0.5, 0.1304]], "relaxed_in": "r²SCAN", "before_relaxation": {"source": "a calculated one from the Alexandria database", "space_group": "I4/mmm", "cell": {"a": 3.933, "c": 12.061}, "sites": [["Ti", "2a", 0, 0, 0], ["Fe", "4e", 0, 0, 0.2525], ["Co", "2b", 0, 0, 0.5], ["Co", "8g", 0, 0.5, 0.1333]]}}, "run_times": {"relaxation_and_ground_state": ["The learned potential PET-OMat, first guess at the structure, which DFT may not use (8 atoms): 10 s on 4 vCPUs (AMD EPYC).", "r²SCAN single point, 2 runs (8 atoms, spin-polarised): 17 s (100 k-points) and 92 s (512 k-points, light settings) on 4 vCPUs.", "r²SCAN relaxation, 3 runs (spin-polarised): from 9 s (8 atoms, 400 k-points, 6 steps) to 28 s (16 atoms, 200 k-points, 7 steps) on 16 vCPUs (AMD EPYC), summing to 60 s.", "r²SCAN single point, 14 runs: from 5 s (8 atoms, 512 k-points, light settings) to 27 s (8 atoms, 972 k-points, spin-polarised) on 4 vCPUs (AMD EPYC), summing to 4.1 min.", "r²SCAN single point, 9 runs (16 atoms, spin-polarised): from 11 s to 19 s (both of those: 256 k-points, light settings) on 16 vCPUs, summing to 2.2 min.", "r²SCAN single point with band energies (8 atoms, 972 k-points, bands at 210 k-points, spin-polarised): 22 s on 16 vCPUs (Intel Xeon).", "Together these used 81 vCPU-minutes."]}}